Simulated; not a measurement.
{"formula": "Cs3Bi3NpSe8", "space_group": "R-3m", "property": "effective masses", "method": {"name": "r²SCAN+rVV10 without spin–orbit coupling or phonons, as the bare bands' conductivity masses, averaged over each edge's carriers at 300 K", "program": "The DFT code and BoltzTraP2 26.3.1", "known_error": "We have no test on magnets or on bands as narrow as its electrons', whose masses depend strongly on the functional, and whose real carriers often hop as small polarons."}, "notes": ["A carrier's mass is the harmonic mean over directions.", "The distance to the next band is the least at one k-point, among the states within 0.1 eV of the edge.", "The masses are averaged over magnetic domains.", "The moments are held in their order, which a real crystal may have lost at 300 K. Another order, even of nearly the same energy, can halve or double a heavy mass.", "In reality an actinide's 5f bands are much changed by spin–orbit coupling and by correlation, which are left out, so the figures for any edge that is made of them are only a rough guide.", "The remaining notes are on the crystal's structure and ground state.", "A partly filled 5f shell has several states in r²SCAN, and a calculation can end in one that is up to 0.1 eV per atom above the lowest, with another gap and another ranking of the magnetic orders.", "The ground state's moments on neptunium are the spins alone, without the orbital moments that spin–orbit coupling brings. The real moments on neptunium, and their order, may be quite different, or they may vanish.", "r²SCAN puts the filled 5f levels of neptunium too high and the empty ones too low, so the real gap may be much wider than r²SCAN's.", "The ground state's band edges weren't searched for again with spin–orbit coupling, so its gap with that may be too wide. The ground state's two gaps alone don't show whether spin–orbit coupling has inverted the bands.", "With spin–orbit coupling a gap in r²SCAN+rVV10 is usually too narrow, unless the bands are inverted, so it needn't be nearer the real one than the gap without.", "r²SCAN+rVV10 can choose the wrong magnetic order, or give one to a crystal that really has none."], "caution": "The crystal's structure or ground state is in some doubt; see the notes after the results.", "structure": {"cell": {"a": 8.47, "c": 25.495}, "sites": [["Cs", "9d", 0.5, 0, 0.5], ["Bi", "9e", 0.5, 0, 0], ["Np", "3a", 0, 0, 0], ["Se", "6c", 0, 0, 0.2688], ["Se", "18h", 0.161, 0.839, 0.0623]], "relaxed_in": "r²SCAN+rVV10", "starting_structure": "a calculated one from the Alexandria database"}, "values": {"electron_mass_mₑ": 9.4, "electron_masses_by_direction_mₑ": {"in the ab plane": 7.9, "along c": 15}, "electron_density_of_states_mass_mₑ": 6.9, "effective_density_of_conduction_states_at_300_K_per_cm3": 4.5e+20, "distance_to_the_next_conduction_band_of_its_spin_eV": 0.0, "hole_mass_mₑ": 0.93, "hole_masses_by_direction_mₑ": {"in the ab plane": 0.72, "along c": 2.2}, "hole_density_of_states_mass_mₑ": 0.98, "effective_density_of_valence_states_at_300_K_per_cm3": 2.4e+19, "distance_to_the_next_valence_band_of_its_spin_eV": 0.19}, "ground_state": {"method": "r²SCAN+rVV10", "program": "dft", "energy_above_hull_meV_per_atom": 0, "magnetic_order": "antiferromagnetic", "kind_of_order_is_decided_in_this_method": false}, "notes_on_the_results": {"notes": ["The magnetic cell is twice as large as the crystal's primitive cell. That folds the bands, so the next band can be the same one, brought from another wavevector.", "The remaining notes are on the crystal's structure and ground state.", "The magnetic order is undecided, since the orders that were compared may have ended in different structures or states."]}, "run_times": {"this_property": ["r²SCAN+rVV10 single point with band energies, 3 runs (30 atoms, 54 k-points, bands at 22 k-points, spin-polarised): 4.1 to 4.7 min each on 16 vCPUs (Intel Xeon), summing to 13 min.", "r²SCAN+rVV10 single point with band energies, 6 runs (30 atoms, 54 k-points, spin-polarised): from 12 min (bands at 91 k-points) to 25 min (bands at 320 k-points) on 32 vCPUs (Intel Xeon), summing to 1.7 h.", "BoltzTraP2, band interpolation and Boltzmann transport (30 atoms, 20 bands, 499 irreducible k-points): 11 s on 4 vCPUs (Intel Xeon).", "Together these used 59 vCPU-hours."]}}